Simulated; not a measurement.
{"formula": "HfNiRuGa", "space_group": "F-43m", "property": "plasma frequency and Fermi velocity", "method": {"name": "r²SCAN", "program": "The DFT code and BoltzTraP2 26.3.1", "known_error": "In our tests on 28 metals, its plasma frequencies missed the measured ones by 13% in the median and were mostly too high, most of all in the magnets Fe and FeSn, at 1.7 and 2.6 times the measured."}, "notes": ["BoltzTraP2 interpolated the bands from 120 irreducible k-points. The sums over the Fermi surface are at 300 K, without spin–orbit coupling. The plasma frequency is Drude's, unscreened. All electrons are taken to have one mean free path λ, which isn't calculated. Correlations that make electrons heavier are left out.", "These are the figures of the magnetic order that is given, and can change much with that order."], "caution": "The crystal's structure or ground state is in some doubt; see the notes after the results.", "structure": {"cell": {"a": 6.153}, "sites": [["Hf", "4a", 0, 0, 0], ["Ni", "4c", 0.25, 0.25, 0.25], ["Ru", "4d", 0.75, 0.75, 0.75], ["Ga", "4b", 0.5, 0.5, 0.5]], "relaxed_in": "r²SCAN", "starting_structure": "a calculated one from the Open Quantum Materials Database"}, "values": {"plasma_frequency_eV": 4.28, "rms_fermi_velocity_1e5_m_per_s": 4.16, "resistivity_times_mean_free_path_1e-16_ohm_m2": 12.2, "spin_polarisation_of_current_percent": 36}, "ground_state": {"method": "r²SCAN", "program": "dft", "energy_above_hull_meV_per_atom": 86, "magnetic_order": "ferromagnetic", "kind_of_order_is_decided_in_this_method": false}, "notes_on_the_results": {"notes": ["The mean plasma frequency is 3.53 eV for the majority spin and 2.43 eV for the minority spin, which add in squares. In these sums the two spins have 0.24 and 0.35 states per eV and atom, with root-mean-square velocities of 5.37 and 3.06 × 10⁵ m/s. With one relaxation time, the current's spin polarisation is 36%, in favour of the majority spin.", "The remaining notes are on the crystal's structure and ground state.", "The magnetic order is undecided, since the lowest states are too close to rank with confidence. DFT often gives a metal weak moments that the real one lacks, so this one's may not be real."]}, "run_times": {"this_property": ["r²SCAN single point with band energies, 3 runs (4 atoms, 15×15×15 k-mesh, spin-polarised): from 30 s (bands at 120 k-points) to 49 s (bands at 320 k-points) on 4 vCPUs (Intel Xeon), summing to 1.9 min.", "BoltzTraP2, band interpolation and Boltzmann transport, 2 runs (4 atoms, 8 bands): 8 s (120 irreducible k-points) and 10 s (56 irreducible k-points) on 4 vCPUs (AMD EPYC).", "Together these used 8.9 vCPU-minutes."]}}